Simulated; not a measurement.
{"series": "added X (1.5 per nm², or 1/3 for each (1×1) cell of the unreconstructed face), on bare GaAs(110)", "what_changes": "the halogen X", "about": "These values are gathered from the members' own records, and the series may have further members that aren't given here. A pair of members is compared in the methods that have both. The methods disagree on it if two put it in opposite orders, each by more than any stated margin, and it's otherwise too close to tell if one is within that margin. Signs are counted likewise. A percentage is null where the mean size is within the margin. Agreement between methods doesn't show that they're right.", "quantities": [{"quantity": "the mean energy of 1/2 X₂(g) → X(surface), in eV", "methods_and_checks": ["r²SCAN+rVV10, on the lowest structures that a search on learned potentials and DFT's relaxations found. A mean or a change counts from the starting surface. RPBE, rev-vdW-DF2 and HSE06 are single points on the r²SCAN+rVV10 structures and lattice, and of those only rev-vdW-DF2 has dispersion. The cell keeps the untreated lattice, so a modified layer can be strained. Energies have no zero-point, thermal or spin–orbit terms, and none is a barrier. Against measurements, r²SCAN+rVV10 overbound atoms on metals by a mean 12% of their bonds (28% for halogens), where RPBE erred by 5%, and its shifts of levels were off by 38%. Both missed our marks. No binding energy was checked on a semiconductor."], "members": [{"member": "F", "note": "Back bonds broken in the cell: 4. Added atoms that lie beneath a neighbour: 0. Atoms other than H, N, O, S and halogens that lie over 1.2 Å from the starting places that they best match: 1 As (up to 3.0 Å) and 1 Ga (up to 1.7 Å). New bonds among the surface's own atoms: 1 Ga–Ga and 2 As–As.", "r²SCAN+rVV10": -3.26, "RPBE": -2.85, "rev-vdW-DF2": -3.11, "HSE06": -3.08}, {"member": "Cl", "note": "The added atoms lie on the surface, and break none of its back bonds.", "r²SCAN+rVV10": -1.7, "RPBE": -1.28, "rev-vdW-DF2": -1.55, "HSE06": -1.47}, {"member": "Br", "note": "The added atoms lie on the surface, and break none of its back bonds.", "r²SCAN+rVV10": -1.47, "RPBE": -1.0, "rev-vdW-DF2": -1.33, "HSE06": -1.23}], "agreement": {"margin": 0.03, "all methods": {"on_each_member's_sign": {"agree": 3, "disagree": 0}, "on_each_pair's_order": {"agree": 3, "disagree": 0}}, "RPBE against r²SCAN+rVV10": {"on_each_member's_sign": {"agree": 3, "disagree": 0}, "on_each_pair's_order": {"agree": 3, "disagree": 0}, "mean_difference": 0.433, "mean_absolute_difference_as_percent_of_the_mean_size": 20.2, "mean_absolute_difference_in_changes_between_members_as_percent_of_their_mean_size": 3.4}, "rev-vdW-DF2 against r²SCAN+rVV10": {"on_each_member's_sign": {"agree": 3, "disagree": 0}, "on_each_pair's_order": {"agree": 3, "disagree": 0}, "mean_difference": 0.147, "mean_absolute_difference_as_percent_of_the_mean_size": 6.8, "mean_absolute_difference_in_changes_between_members_as_percent_of_their_mean_size": 0.6}, "HSE06 against r²SCAN+rVV10": {"on_each_member's_sign": {"agree": 3, "disagree": 0}, "on_each_pair's_order": {"agree": 3, "disagree": 0}, "mean_difference": 0.217, "mean_absolute_difference_as_percent_of_the_mean_size": 10.1, "mean_absolute_difference_in_changes_between_members_as_percent_of_their_mean_size": 3.4}}}, {"quantity": "the rise of the vacuum level over the slab's inside, in eV", "methods_and_checks": [{"for": ["F"], "about": "r²SCAN+rVV10, on the lowest structures that a search on learned potentials and DFT's relaxations found. A mean or a change counts from the starting surface. RPBE, rev-vdW-DF2 and HSE06 are single points on the r²SCAN+rVV10 structures and lattice, and of those only rev-vdW-DF2 has dispersion. The cell keeps the untreated lattice, so a modified layer can be strained. Energies have no zero-point, thermal or spin–orbit terms, and none is a barrier. Against measurements, r²SCAN+rVV10 overbound atoms on metals by a mean 12% of their bonds (28% for halogens), where RPBE erred by 5%, and its shifts of levels were off by 38%. Both missed our marks. No binding energy was checked on a semiconductor. A rebuilt layer's shift of levels depends on the structure that its search ended in, which all the methods share. In 76 such layers a second search moved it by a mean 22% (0.24 eV) in r²SCAN+rVV10, and by up to 2 eV, with a change of sign. It moved 78 plain overlayers' shifts by a mean 4%, and seven of those by 0.05 to 0.5 eV."}, {"for": ["Cl", "Br"], "about": "r²SCAN+rVV10, on the lowest structures that a search on learned potentials and DFT's relaxations found. A mean or a change counts from the starting surface. RPBE, rev-vdW-DF2 and HSE06 are single points on the r²SCAN+rVV10 structures and lattice, and of those only rev-vdW-DF2 has dispersion. The cell keeps the untreated lattice, so a modified layer can be strained. Energies have no zero-point, thermal or spin–orbit terms, and none is a barrier. Against measurements, r²SCAN+rVV10 overbound atoms on metals by a mean 12% of their bonds (28% for halogens), where RPBE erred by 5%, and its shifts of levels were off by 38%. Both missed our marks. No binding energy was checked on a semiconductor."}], "members": [{"member": "F", "r²SCAN+rVV10": 0.27, "RPBE": 0.26, "rev-vdW-DF2": 0.27, "HSE06": 0.29}, {"member": "Cl", "r²SCAN+rVV10": 0.42, "RPBE": 0.43, "rev-vdW-DF2": 0.42, "HSE06": 0.44}, {"member": "Br", "r²SCAN+rVV10": 0.38, "RPBE": 0.39, "rev-vdW-DF2": 0.38, "HSE06": 0.4}], "agreement": {"margin": 0.03, "all methods": {"on_each_member's_sign": {"agree": 3, "disagree": 0}, "on_each_pair's_order": {"agree": 3, "disagree": 0}}, "RPBE against r²SCAN+rVV10": {"on_each_member's_sign": {"agree": 3, "disagree": 0}, "on_each_pair's_order": {"agree": 3, "disagree": 0}, "mean_difference": 0.00333, "mean_absolute_difference_as_percent_of_the_mean_size": 2.8, "mean_absolute_difference_in_changes_between_members_as_percent_of_their_mean_size": 13.3}, "rev-vdW-DF2 against r²SCAN+rVV10": {"on_each_member's_sign": {"agree": 3, "disagree": 0}, "on_each_pair's_order": {"agree": 3, "disagree": 0}, "mean_difference": 0.0, "mean_absolute_difference_as_percent_of_the_mean_size": 0.0, "mean_absolute_difference_in_changes_between_members_as_percent_of_their_mean_size": 0.0}, "HSE06 against r²SCAN+rVV10": {"on_each_member's_sign": {"agree": 3, "disagree": 0}, "on_each_pair's_order": {"agree": 3, "disagree": 0}, "mean_difference": 0.02, "mean_absolute_difference_as_percent_of_the_mean_size": 5.6, "mean_absolute_difference_in_changes_between_members_as_percent_of_their_mean_size": 0.0}}}, {"quantity": "the energy to take off GaX(g), in eV", "methods_and_checks": ["r²SCAN+rVV10. Each value is one local removal from the lowest structure that a search found, with ligands from within 5 Å. What stays behind was only relaxed, so a value is an upper bound, and can jump by several eV between members with the atom that was within reach and how well its hole heals. All the methods share those structures, so their agreement doesn't make such a jump a trend in etching. None has been checked against a measurement. RPBE, rev-vdW-DF2 and HSE06 are single points on the r²SCAN+rVV10 structures and lattice, and of those only rev-vdW-DF2 has dispersion. The cell keeps the untreated lattice, so a modified layer can be strained. Energies have no zero-point, thermal or spin–orbit terms, and none is a barrier."], "members": [{"member": "F", "note": "Bonds cut: 1 Ga–Ga, 1 As–Ga and 2 Ga–F. It had 1 of its 1 ligand, but by the net change it left 1 of those behind, and took 1 from other atoms.", "r²SCAN+rVV10": 2.22, "RPBE": 0.82, "rev-vdW-DF2": 1.48, "HSE06": 1.72}, {"member": "Cl", "note": "Bonds cut: 3 As–Ga and 1 As–Cl. It had none of its 1 ligand, and took 1 from other atoms.", "r²SCAN+rVV10": 2.25, "RPBE": 0.83, "rev-vdW-DF2": 1.54, "HSE06": 1.75}, {"member": "Br", "note": "Bonds cut: 3 As–Ga and 1 As–Br. It had none of its 1 ligand, and took 1 from other atoms.", "r²SCAN+rVV10": 2.4, "RPBE": 0.9, "rev-vdW-DF2": 1.68, "HSE06": 1.85}], "agreement": {"margin": 0.03, "all methods": {"on_each_member's_sign": {"agree": 3, "disagree": 0}, "on_each_pair's_order": {"agree": 2, "disagree": 0, "too_close_to_tell": 1}}, "RPBE against r²SCAN+rVV10": {"on_each_member's_sign": {"agree": 3, "disagree": 0}, "on_each_pair's_order": {"agree": 2, "disagree": 0, "too_close_to_tell": 1}, "mean_difference": -1.44, "mean_absolute_difference_as_percent_of_the_mean_size": 62.9, "mean_absolute_difference_in_changes_between_members_as_percent_of_their_mean_size": 55.6}, "rev-vdW-DF2 against r²SCAN+rVV10": {"on_each_member's_sign": {"agree": 3, "disagree": 0}, "on_each_pair's_order": {"agree": 2, "disagree": 0, "too_close_to_tell": 1}, "mean_difference": -0.723, "mean_absolute_difference_as_percent_of_the_mean_size": 31.6, "mean_absolute_difference_in_changes_between_members_as_percent_of_their_mean_size": 16.7}, "HSE06 against r²SCAN+rVV10": {"on_each_member's_sign": {"agree": 3, "disagree": 0}, "on_each_pair's_order": {"agree": 2, "disagree": 0, "too_close_to_tell": 1}, "mean_difference": -0.517, "mean_absolute_difference_as_percent_of_the_mean_size": 22.6, "mean_absolute_difference_in_changes_between_members_as_percent_of_their_mean_size": 27.8}}}]}